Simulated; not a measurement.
{"formula": "Ca2MgPd3Al4", "space_group": "P-4m2", "property": "relaxed structure and formation energy", "method": {"name": "r²SCAN", "program": "dft", "known_error": "On alloys and other crystals with few anions or none in our tests, it missed measured formation enthalpies by 0.05 eV per atom and volumes by 1.5% on average. Its competing phases and elements may have used any of our builds. Put on one zero, their energies agreed within 0.13 meV per atom in nine of ten, but about one magnetic run in fifty ended in another state."}, "notes": ["A learned potential took the relaxation's first steps, and DFT finished it. No distortion of lower symmetry was looked for, except any that an order of spins or orbitals brings, so the crystal may be unstable against one.", "The hull is built from a list of measured and predicted phases of these elements, in the same method. Most of those were relaxed by a learned potential and then loosely by DFT, which in a few left the potential's cell as it was.", "In our tests the cohesive energies of 22 transition metals missed by 0.4 eV per atom on average, and a compound carries its elements' errors in proportion.", "The states at the Fermi level are averaged over about 0.1 eV.", "A label such as Pd1 counts that element's sites, in the structure's order.", "Our list of phases has no other structure of this formula, so none was compared."], "structure": {"cell": {"a": 4.164, "c": 11.315}, "sites": [["Ca", "2g", 0, 0.5, 0.2617], ["Mg", "1a", 0, 0, 0], ["Pd", "1b", 0.5, 0.5, 0], ["Pd", "2g", 0, 0.5, 0.6274], ["Al", "1c", 0.5, 0.5, 0.5], ["Al", "1d", 0, 0, 0.5], ["Al", "2g", 0, 0.5, 0.8498]], "relaxed_in": "r²SCAN", "before_relaxation": {"source": "a calculated one from the Alexandria database", "space_group": "P-4m2", "cell": {"a": 4.149, "c": 11.544}, "sites": [["Ca", "2g", 0, 0.5, 0.2618], ["Mg", "1a", 0, 0, 0], ["Pd", "1b", 0.5, 0.5, 0], ["Pd", "2g", 0, 0.5, 0.6294], ["Al", "1c", 0.5, 0.5, 0.5], ["Al", "1d", 0, 0, 0.5], ["Al", "2g", 0, 0.5, 0.8492]]}}, "values": {"formation_energy_eV_per_atom": -0.616, "energy_above_hull_meV_per_atom": 107, "cohesive_energy_eV_per_atom": 3.87, "band_gap_eV": 0.0, "states_at_fermi_level_per_eV_per_atom": 0.5, "unenhanced_sommerfeld_coefficient_mJ_per_K2_per_mol_of_atoms": 1.17, "density_g_per_cm3": 4.5, "volume_Å3_per_atom": 19.62, "magnetic_order": "none", "dimensions_of_bonding": 3, "is_polar": false, "nearest_neighbours_Å": {"Pd–Al": 2.52, "Mg–Al": 2.69, "Ca–Pd": 3.2}, "neighbours": {"Ca": "6 Pd (4 at 3.20 and 2 at 3.62 Å), 8 Al (4 at 3.20 and 4 at 3.41 Å) and 2 Mg at 3.62 Å", "Mg": "4 Al at 2.69 Å, 4 Pd at 2.94 Å and 4 Ca at 3.62 Å [distorted cuboctahedron]", "Pd1": "4 Al at 2.69 Å, 4 Mg at 2.94 Å and 4 Ca at 3.62 Å [distorted cuboctahedron]", "Pd2": "5 Al (1 at 2.52 and 4 at 2.53 Å) and 4 Ca at 3.20 Å", "Al1 and Al2": "4 Pd at 2.53 Å, 4 Al at 2.94 Å and 4 Ca at 3.41 Å [distorted cuboctahedron]", "Al3": "3 Pd (1 at 2.52 and 2 at 2.69 Å), 2 Mg at 2.69 Å and 4 Ca at 3.20 Å"}, "lowest_mixture_of_other_formulas": [{"formula": "CaPdAl2", "space_group": "Cmcm", "share_of_atoms": 0.4, "formation_energy_eV_per_atom": -0.702, "structure_is_by_analogy": true}, {"formula": "CaPd2Al3", "space_group": "P6/mmm", "share_of_atoms": 0.2, "formation_energy_eV_per_atom": -0.808}, {"formula": "CaPdAl", "space_group": "Pbcm", "share_of_atoms": 0.2, "formation_energy_eV_per_atom": -0.756, "structure_is_from": "the Materials Project"}, {"formula": "Mg3Pd2Al", "space_group": "Fd-3m", "share_of_atoms": 0.2, "formation_energy_eV_per_atom": -0.647, "structure_is_by_analogy": true}], "energy_above_that_mixture_meV_per_atom": 107}, "notes_on_the_results": {"notes": ["The formation energy is relative to fcc Ca, hcp Mg, fcc Pd (ferromagnetic in r²SCAN, unlike the real metal; the moments lower that metal by about 10 meV per Pd atom) and fcc Al.", "No lower state came from starting with parallel spins."]}, "run_times": {"relaxation_and_ground_state": ["The learned potential PET-MAD, first guess at the structure, which DFT may not use (10 atoms): 10 s on 4 vCPUs (AMD EPYC).", "r²SCAN single point, 5 runs (10 atoms): from 10 s (196 k-points, light settings) to 20 s (196 k-points, spin-polarised, light settings) on 4 vCPUs (AMD EPYC), summing to 80 s.", "r²SCAN relaxation (10 atoms, 196 k-points, 4 steps): 12 s on 16 vCPUs (Intel Xeon).", "r²SCAN single point with band energies (10 atoms, 256 k-points, bands at 121 k-points): 12 s on 16 vCPUs (AMD EPYC).", "Together these used 12 vCPU-minutes."]}}